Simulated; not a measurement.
{"formula": "La2RuCuN", "space_group": "P4/mmm", "property": "electric field gradients and quadrupole couplings", "method": {"name": "r²SCAN", "program": "dft", "known_error": "In our tests on 74 crystals, 83 quadrupole couplings of various elements lay typically 10% from the measured ones, and within 25% four times in five, though small ones can be far off."}, "caution": "Some of these results are doubtful; see the notes after them.", "structure": {"cell": {"a": 5.221, "c": 3.817}, "sites": [["La", "2e", 0, 0.5, 0.5], ["Ru", "1a", 0, 0, 0], ["Cu", "1c", 0.5, 0.5, 0], ["N", "1b", 0, 0, 0.5]], "relaxed_in": "r²SCAN", "starting_structure": "a calculated one from the Alexandria database"}, "values": {"sites": null}, "ground_state": {"method": "r²SCAN", "program": "dft", "energy_above_hull_meV_per_atom": 110, "magnetic_order": "none"}, "notes_on_the_results": {"notes": ["The gradients are for atoms at rest. Vzz is the tensor's principal value of largest size, in 10²¹ V/m², and η its asymmetry. C_Q is the size of eQVzz/h, for ⁶³Cu, which has spin 3/2 and Q = −220 mb (Stone, IAEA, INDC(NDS)-0833, 2021). None is given as a value, since a gradient at Cu didn't settle.", "The gradient at Cu didn't settle, since its Vzz of about −0.08 changes by 0.12 on a coarser mesh of k-points.", "Vzz at other sites: La −21.5, Ru −18.6, N −3.01.", "At another element's site that isn't called unsure, a coarser mesh of k-points may change the gradient by up to a quarter, or by 0.04 × 10²¹ V/m² where it is small."]}, "run_times": {"this_property": ["r²SCAN single point with electric field gradients, 2 runs (5 atoms): 14 s (1,764 k-points) and 24 s (3,630 k-points) on 4 vCPUs (AMD EPYC)."]}}